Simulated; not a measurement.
{"formula": "KScGeSe3", "space_group": "P2_1/m", "property": "band gap", "method": {"name": "HSE06, without phonons or spin–orbit coupling, but for the values that name the coupling", "program": "dft", "known_error": "In our tests on 150 semiconductors to which it gave 1 to 4 eV, HSE06 missed the measured gap by 0.3 eV on average, and was up to about 1 eV too narrow in ionic ones."}, "notes": ["HSE06's band edges were sought on its k-mesh, at points where the ground state's bands lie at or near their edges, and where its own levels pointed to a narrower gap. So a place that symmetry doesn't fix is usually taken from those bands, and is only rough.", "Coordinates of k are in the reciprocal axes of the conventional cell."], "structure": {"cell": {"a": 8.377, "b": 3.883, "c": 10.527, "beta": 109.78}, "sites": [["K", "2e", 0.2244, 0.25, 0.2716], ["Sc", "2e", 0.6302, 0.25, 0.1545], ["Ge", "2e", 0.1294, 0.25, 0.5571], ["Se", "2e", 0.123, 0.25, 0.7868], ["Se", "2e", 0.6047, 0.25, 0.8955], ["Se", "2e", 0.6579, 0.25, 0.4228]], "relaxed_in": "r²SCAN+rVV10", "starting_structure": "a calculated one from the Open Quantum Materials Database"}, "values": {"band_gap_eV": 1.53, "gap_type": "indirect", "valence_top_at": "near k = (0.49, 0.09, −0.49)", "conduction_bottom_at": "Γ", "least_direct_gap_eV": 1.6, "least_direct_gap_at": "Γ", "band_gap_with_spin_orbit_eV": 1.52}, "ground_state": {"method": "r²SCAN+rVV10", "program": "dft", "energy_above_hull_meV_per_atom": 3, "band_gap_eV": 1.22, "magnetic_order": "none"}, "notes_on_the_results": {"notes": ["The gap with spin–orbit coupling is HSE06's, less the 0.01 eV that the coupling takes from the gap in r²SCAN on this structure."]}, "run_times": {"this_property": ["HSE06 single point with band energies (12 atoms, 48 k-points, bands at 4 k-points): 30 s on 16 vCPUs (AMD EPYC).", "r²SCAN single point, 2 runs (12 atoms): 14 s (30 k-points) and 29 s (120 k-points) on 4 vCPUs (Intel Xeon).", "r²SCAN single point with band energies (12 atoms, 30 k-points, bands at 69 k-points): 7 s on 16 vCPUs (AMD EPYC).", "r²SCAN single point with band energies, 2 runs (12 atoms, 30 k-points): 17 s (bands at 15 k-points) and 20 s (bands at 26 k-points) on 4 vCPUs (Intel Xeon).", "r²SCAN+SOC single point with band energies (12 atoms, 30 k-points, with a search for the band edges over many further k-points): 31 s on 16 vCPUs (Intel Xeon).", "Together these used 23 vCPU-minutes.", "Of these, the runs added for a study of the band edges with spin–orbit coupling (methods run: r²SCAN, r²SCAN+SOC) used 15 vCPU-minutes.", "A calculation may also rest on runs that weren't added for it."]}}